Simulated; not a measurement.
{"formula": "Y2PdZn", "space_group": "P4/mmm", "property": "relaxed structure and formation energy", "method": {"name": "r²SCAN", "program": "dft", "known_error": "On alloys and other crystals with few anions or none in our tests, it missed measured formation enthalpies by 0.05 eV per atom and volumes by 1.5% on average. Its competing phases and elements may have used any of our builds. Put on one zero, their energies agreed within 0.13 meV per atom in nine of ten, but about one magnetic run in fifty ended in another state."}, "notes": ["A learned potential took the relaxation's first steps, and DFT finished it. No distortion of lower symmetry was looked for, except any that an order of spins or orbitals brings, so the crystal may be unstable against one.", "The hull is built from a list of measured and predicted phases of these elements, in the same method. Most of those were relaxed by a learned potential and then loosely by DFT, which in a few left the potential's cell as it was.", "In our tests the cohesive energies of 22 transition metals missed by 0.4 eV per atom on average, and a compound carries its elements' errors in proportion.", "The states at the Fermi level are averaged over about 0.1 eV.", "The formation energy is relative to hcp Y (ferromagnetic in r²SCAN, unlike the real metal; the moments lower that metal by about 40 meV per Y atom), fcc Pd (ferromagnetic in r²SCAN, unlike the real metal; the moments lower that metal by about 10 meV per Pd atom) and hcp Zn."], "structure": {"cell": {"a": 4.969, "c": 3.554}, "sites": [["Y", "2e", 0, 0.5, 0.5], ["Pd", "1a", 0, 0, 0], ["Zn", "1c", 0.5, 0.5, 0]], "relaxed_in": "r²SCAN", "before_relaxation": {"source": "a calculated one from the Alexandria database", "space_group": "P4/mmm", "cell": {"a": 4.989, "c": 3.58}, "sites": [["Y", "2e", 0, 0.5, 0.5], ["Pd", "1a", 0, 0, 0], ["Zn", "1c", 0.5, 0.5, 0]]}}, "values": {"formation_energy_eV_per_atom": -0.634, "energy_above_hull_meV_per_atom": 19, "cohesive_energy_eV_per_atom": 4.09, "band_gap_eV": 0.0, "states_at_fermi_level_per_eV_per_atom": 0.61, "unenhanced_sommerfeld_coefficient_mJ_per_K2_per_mol_of_atoms": 1.45, "density_g_per_cm3": 6.62, "volume_Å3_per_atom": 21.93, "magnetic_order": "none", "dimensions_of_bonding": 3, "is_polar": false, "nearest_neighbours_Å": {"Y–Pd": 3.05, "Y–Zn": 3.05}, "neighbours": {"Y": "4 Pd at 3.05 Å, 4 Zn at 3.05 Å and 6 Y (4 at 3.51 and 2 at 3.55 Å)", "Pd": "8 Y at 3.05 Å, 4 Zn at 3.51 Å and 2 Pd at 3.55 Å", "Zn": "8 Y at 3.05 Å [cube]"}, "shortest_distances_of_other_pairs_Å": {"Zn–Zn": 3.55}, "lowest_mixture_of_other_formulas": [{"formula": "YPd", "space_group": "Cmcm", "share_of_atoms": 0.5, "formation_energy_eV_per_atom": -0.921, "structure_is_from": "the Materials Project"}, {"formula": "YZn", "space_group": "Pm-3m", "share_of_atoms": 0.5, "formation_energy_eV_per_atom": -0.386}], "energy_above_that_mixture_meV_per_atom": 19}, "notes_on_the_results": {"notes": ["Another structure of this formula, one from Alexandria in space group P4/mmm too but with its atoms arranged differently, lies 8 meV per atom below the crystal. That structure has a formation energy of −0.642 eV per atom and 21.9 Å³ per atom, and is listed with 4 atoms in its primitive cell. On its own mesh of k-points, that structure's gap is zero in r²SCAN.", "No lower state came from starting with parallel or opposed spins."]}, "run_times": {"relaxation_and_ground_state": ["The learned potential PET-MAD, first guess at the structure, which DFT may not use (4 atoms): 9 s on 4 vCPUs (Intel Xeon).", "r²SCAN single point, 12 runs: from 4 s (4 atoms, 384 k-points, light settings) to 17 s (8 atoms, 180 k-points, spin-polarised, light settings) on 4 vCPUs (AMD EPYC), summing to 1.8 min.", "r²SCAN relaxation (4 atoms, 432 k-points, 4 steps): 10 s on 4 vCPUs (AMD EPYC).", "r²SCAN relaxation (4 atoms, 2,420 k-points, 4 steps): 10 s on 16 vCPUs (AMD EPYC).", "r²SCAN single point with band energies (4 atoms, 504 k-points, bands at 249 k-points): 9 s on 4 vCPUs (AMD EPYC).", "Together these used 12 vCPU-minutes."]}}